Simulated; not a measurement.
{"stack_from_the_bottom_up": "Cu(111) | 7 atomic planes of Ru(0001) | Cu(111)", "subject": "The electrical resistance and the adhesion of a thin crystalline layer between two conductors, as at the floor of a via in a chip's wiring.", "series": ["Conductors on both sides of 7 atomic planes of Ru(0001) (what changes is the conductor, and with it the match of the lattices)", "Films of Ru(0001) between two crystals of Cu(111) (what changes is the film's thickness)"], "method": {"structure": "Plane-wave PAW r²SCAN in our DFT code, at 0 K, with a smooth cutoff centred on 450 eV and no spin–orbit coupling. The slab has 214 atoms and 73 Å², with vacuum beyond it and a dipole correction. Its crystals share one plane lattice, at which each bulk was relaxed along the normal. Each lead's outer planes keep that bulk's spacing, and the upper ones move as one block. The rest was relaxed with 12 k-points in the plane and 0.2 eV of Gaussian smearing, without spin.", "search": "The learned potentials PET-MAD-XS and PET-MAD proposed forms, in 360 relaxations and short anneals. Those varied each crystal's translation and twin, and the number of each lead's atoms at its face (by whole formula units), which come from or go to its bulk. 2 of 2 independent searches ended within 0.01 J/m² of PET-MAD's lowest. r²SCAN relaxed 7 forms, and the lowest that kept both leads' crystals whole is given. The faces, their terminations and orientation, and the repeat were chosen, and not searched. The interfaces were kept sharp, so mixing and reaction weren't tried.", "resistance": "Landauer transmission at zero bias between two semi-infinite perfect crystals, from plane-wave PAW DFT in our DFT code, in r²SCAN, PBEsol and LAK (the meta-GGA of Lebeda, Aschebrock and Kümmel), all on one structure. The junction's potential comes from a slab of 344 atoms, with about 15 Å or more of each crystal, k-points that span 38 Å or more, a Gaussian smearing of 0.1 eV and no search for lower electronic states. Each crystal's potential comes from a bulk run of its own. The plane waves fade out smoothly around 450 eV in r²SCAN, 360 eV in PBEsol and 570 eV in LAK. The conductance per area, G, is averaged over the electrons' energies at 300 K, with the atoms at rest, and is summed over 74 inequivalent k-points in r²SCAN, on a fixed mesh of 12×12. With G₁ and G₂ the perfect crystals' ballistic conductances, the specific resistance is 1/G − (1/G₁ + 1/G₂)/2, a formula that takes the arriving electrons' directions to be randomised. 1 fΩ m² is 10⁻¹⁵ Ω m².", "adhesion": "The work of adhesion parts two materials. A bare lead is left with a perfect, pure face, for which any atoms come from or go to its bulk, and a film stays on its other side. The stack has the same layers from both ends, so only its upper side was parted. Each half keeps the stack's plane lattice, and was shaken and relaxed by r²SCAN, with no search for reconstructions. The energies are single points with 24 k-points and 0.15 eV of smearing, extrapolated to none, each with a search for lower electronic states, which tries other magnetic orders in r²SCAN only. PBEsol and RPBE use r²SCAN's structures, scaled evenly to their own mean volume of the two leads."}, "checks_and_errors": {"resistance": "This method missed its lab check. On sharp joins of 27 pairs of elemental metals, the main method differed from the resistances measured in cold, mostly sputtered multilayers by a factor of 1.8 on average, with 16 too high, and several off by over threefold. A magnet counted by a quarter of the sum of its two spins' resistances. Without the 4 pairs that mix most in those samples the mean factor was 1.6. Where two pairs' measurements differ by over 75%, it ordered them rightly 83% of the time. Through a layer of h-BN it was many orders of magnitude under the one measurement, whose transferred sheet may not have been in clean contact. We found no usable measurement for a conducting liner, a residue or a compound's join. As a second code, SIESTA with TBtrans repeated 88 of our smaller junctions in PBEsol, on the same structures and by the same formula. Of those, 53 had a liner or residue, and 81 were drawn at random. It gave no result on 2 more. It hadn't finished 2 more. Our DFT code's whole resistance differed from SIESTA's by a median 1.9%, and by at most 17%.", "adhesion": "Works of adhesion missed our lab check, on 12 similar pairs, nearly all with Cu. Clean cells at 0 K differed from the measurements, most of which were made hot, by 99% of their size on average (10 too high).", "our_tests_of_these_stacks": "In 12 stacks, longer leads with refined k-points moved the resistance by under 4%, but by 9% through graphene. In eight, denser k-points moved the work by under 1%. Relaxing 4 Å more of each lead moved the work by up to 3%, and the resistance by up to 4% in six joins and by 5, 9 and 21% through three crystalline films. In 11 such stacks drawn at random, a search of twice the effort from another seed found a form over 0.01 J/m² lower once, by 0.08 J/m². The match matters more: Mo(001) | TiN(001) | Mo(001) had about three times the resistance and twice the adhesion with Mo[100] along TiN[110], atom for atom, as with their cube axes aligned, at 8:9 cells.", "limits": "The film has no vacancies or grain boundaries, and its atoms are at rest, so it lacks a real film's own resistivity, and its resistance needn't rise with its thickness. A real liner is often amorphous, off its formula or oxidised. A small repeat has no widely spaced misfit dislocations, and fixes the crystals' orientation and strain."}, "layers_in_r²SCAN": {"lower Cu": {"crystal": "fcc", "surface_cells": 13, "principal_strains_in_the_plane_percent": [0.9, 0.9], "strain_along_the_normal_percent": -0.7}, "Ru": {"crystal": "hcp", "surface_cells": 12, "principal_strains_in_the_plane_percent": [-1.8, -1.8], "height_from_its_lowest_atom_to_its_highest_A": 12.83, "mean_and_largest_distance_of_an_atom_from_its_crystal's_site_A": [0.03, 0.08], "least_angle_between_its_closest_rows_and_those_of_the_crystal_below_deg": 16}, "upper Cu": {"crystal": "fcc", "surface_cells": 13, "principal_strains_in_the_plane_percent": [0.9, 0.9], "strain_along_the_normal_percent": -0.7, "least_angle_between_its_closest_rows_and_those_of_the_crystal_below_deg": 16, "orientation": "the lower lead's"}, "atoms_added_to_the_lower_and_the_upper_lead's_perfect_face": [0, 0]}, "resistance": {"by_method": {"r²SCAN": {"specific_resistance_fOhm_m2": 1.84, "conductance_per_fOhm_m2": 0.3655, "perfect_crystal's_ballistic_conductance_per_fOhm_m2": 1.11, "percent_of_channels_reflected": 67.1, "change_in_the_resistance_on_every_other_k_point_percent": 3.8}, "PBEsol": {"specific_resistance_fOhm_m2": 1.86, "conductance_per_fOhm_m2": 0.3621, "perfect_crystal's_ballistic_conductance_per_fOhm_m2": 1.11, "percent_of_channels_reflected": 67.4, "change_in_the_resistance_on_every_other_k_point_percent": 4.4}, "LAK": {"specific_resistance_fOhm_m2": 1.79, "conductance_per_fOhm_m2": 0.3719, "perfect_crystal's_ballistic_conductance_per_fOhm_m2": 1.11, "percent_of_channels_reflected": 66.6, "change_in_the_resistance_on_every_other_k_point_percent": 4.6}}, "range_across_methods_as_percent_of_their_mean": 3.8, "what_it_adds_to_a_via_of_10_by_10_nm_in_r²SCAN_ohm": 18.4}, "adhesion": {"Ru | upper Cu": {"work_of_adhesion_J_m2": {"r²SCAN": 3.33, "PBEsol": 3.57, "RPBE": 2.58}, "work_functions_of_the_parted_faces_in_r²SCAN_eV": {"lower half": 5.07, "upper half": 4.81}}}, "bonds_and_charges_in_r²SCAN": {"lower Cu | Ru": {"spacing_of_the_two_first_layers_A": 2.29, "their_ranges_of_heights_A": [0.2, 0.04], "pairs_of_the_two_materials": {"Cu-Ru": {"shortest_A": 2.46, "within_3.32_A": {"per_nm2": 50.5, "mean_A": 2.78}}}, "atoms_at_the_interface": {"lower Cu": {"Cu": {"atoms": 13, "mean_bader_charge_e": 0.01}}, "Ru": {"Ru": {"atoms": 12, "mean_bader_charge_e": -0.04}}}}, "Ru | upper Cu": {"spacing_of_the_two_first_layers_A": 2.29, "their_ranges_of_heights_A": [0.04, 0.21], "pairs_of_the_two_materials": {"Ru-Cu": {"shortest_A": 2.46, "within_3.32_A": {"per_nm2": 50.5, "mean_A": 2.78}}}, "atoms_at_the_interface": {"Ru": {"Ru": {"atoms": 12, "mean_bader_charge_e": -0.04}}, "upper Cu": {"Cu": {"atoms": 13, "mean_bader_charge_e": 0.01}}}}, "the leads' deeper relaxed planes": {"lower Cu": {"Cu": {"atoms": 26, "mean_bader_charge_e": 0.0}}, "upper Cu": {"Cu": {"atoms": 26, "mean_bader_charge_e": 0.0}}}, "net_bader_charge_e_per_nm2": {"lower Cu": 0.2, "Ru": -0.5, "upper Cu": 0.2}}, "structure": {"about": "The relaxed slab. Its first 26 atoms and its next 26 are perfect crystal, which the lower and the upper lead continue.", "cell_A": [[9.2, 0.0, 0.0], [-4.6, 7.9674, 0.0], [0.0, 0.0, 47.0]], "atoms_A": [["Cu", 4.954, 4.086, 8.551], ["Cu", 4.246, 6.537, 8.551], ["Cu", 8.138, 1.021, 8.551], ["Cu", -1.769, 3.473, 8.551], ["Cu", -2.477, 5.924, 8.551], ["Cu", 1.415, 0.409, 8.551], ["Cu", 0.708, 2.86, 8.551], ["Cu", 0.0, 5.312, 8.551], ["Cu", -0.708, 7.763, 8.551], ["Cu", 3.185, 2.247, 8.551], ["Cu", 2.477, 4.699, 8.551], ["Cu", 1.769, 7.15, 8.551], ["Cu", 5.662, 1.634, 8.551], ["Cu", 3.892, 5.107, 6.5], ["Cu", 3.185, 7.559, 6.5], ["Cu", 7.077, 2.043, 6.5], ["Cu", 6.369, 4.494, 6.5], ["Cu", -3.538, 6.946, 6.5], ["Cu", 0.354, 1.43, 6.5], ["Cu", -0.354, 3.882, 6.5], ["Cu", -1.062, 6.333, 6.5], ["Cu", 2.831, 0.817, 6.5], ["Cu", 2.123, 3.269, 6.5], ["Cu", 1.415, 5.72, 6.5], ["Cu", 5.308, 0.204, 6.5], ["Cu", 4.6, 2.656, 6.5], ["Cu", 0.587, 4.748, 38.224], ["Cu", -0.121, 7.199, 38.224], ["Cu", 3.772, 1.683, 38.224], ["Cu", 3.064, 4.135, 38.224], ["Cu", 2.356, 6.586, 38.224], ["Cu", 6.249, 1.07, 38.224], ["Cu", 5.541, 3.522, 38.224], ["Cu", 4.833, 5.973, 38.224], ["Cu", 8.726, 0.458, 38.224], ["Cu", -1.182, 2.909, 38.224], ["Cu", -1.89, 5.361, 38.224], ["Cu", -2.598, 7.812, 38.224], ["Cu", 1.295, 2.296, 38.224], ["Cu", 1.649, 3.726, 40.275], ["Cu", 0.941, 6.178, 40.275], ["Cu", 4.833, 0.662, 40.275], ["Cu", 4.126, 3.113, 40.275], ["Cu", 3.418, 5.565, 40.275], ["Cu", 7.31, 0.049, 40.275], ["Cu", 6.602, 2.5, 40.275], ["Cu", 5.895, 4.952, 40.275], ["Cu", -4.013, 7.403, 40.275], ["Cu", -0.121, 1.888, 40.275], ["Cu", -0.828, 4.339, 40.275], ["Cu", -1.536, 6.791, 40.275], ["Cu", 2.356, 1.275, 40.275], ["Cu", 8.156, 1.066, 14.749], ["Cu", -1.755, 3.627, 14.681], ["Cu", -2.612, 6.005, 14.68], ["Cu", 1.364, 0.389, 14.752], ["Cu", 0.732, 2.813, 14.748], ["Cu", -0.026, 5.339, 14.747], ["Cu", -0.67, 7.746, 14.744], ["Cu", 3.303, 2.128, 14.684], ["Cu", 2.445, 4.535, 14.683], ["Cu", 1.747, 7.11, 14.746], ["Cu", 5.803, 1.681, 14.672], ["Cu", 4.938, 4.07, 14.556], ["Cu", 4.089, 6.471, 14.691], ["Cu", 7.107, 2.075, 12.635], ["Cu", 6.375, 4.515, 12.598], ["Cu", -3.593, 6.95, 12.639], ["Cu", 0.352, 1.424, 12.661], ["Cu", -0.317, 3.885, 12.661], ["Cu", -1.071, 6.322, 12.673], ["Cu", 2.814, 0.769, 12.66], ["Cu", 2.136, 3.215, 12.639], ["Cu", 1.414, 5.714, 12.675], ["Cu", 5.302, 0.201, 12.671], ["Cu", 4.61, 2.622, 12.596], ["Cu", 3.856, 5.102, 12.601], ["Cu", 3.152, 7.585, 12.664], ["Cu", 6.018, 3.06, 10.579], ["Cu", 5.298, 5.512, 10.58], ["Cu", 9.184, 0.001, 10.596], ["Cu", -0.698, 2.451, 10.595], ["Cu", -1.402, 4.894, 10.593], ["Cu", -2.133, 7.333, 10.601], ["Cu", 1.767, 1.818, 10.595], ["Cu", 1.074, 4.284, 10.601], ["Cu", 0.35, 6.733, 10.609], ["Cu", 4.234, 1.203, 10.592], ["Cu", 3.535, 3.665, 10.58], ["Cu", 2.818, 6.138, 10.593], ["Cu", 6.711, 0.618, 10.601], ["Ru", 7.274, 0.092, 16.982], ["Ru", 5.03, 6.75, 16.989], ["Ru", -1.89, 5.39, 16.984], ["Ru", 0.368, 4.092, 16.982], ["Ru", 2.643, 2.805, 16.991], ["Ru", 4.935, 1.417, 16.988], ["Ru", 0.374, 6.742, 16.975], ["Ru", 2.684, 5.456, 16.987], ["Ru", 4.978, 4.09, 17.014], ["Ru", 7.253, 2.709, 16.989], ["Ru", 0.373, 1.432, 16.99], ["Ru", 2.681, 0.112, 16.983], ["Ru", 5.741, 0.104, 19.072], ["Ru", 3.453, 6.75, 19.079], ["Ru", 5.75, 5.416, 19.068], ["Ru", -1.157, 4.076, 19.078], ["Ru", 1.137, 2.758, 19.094], ["Ru", 3.431, 1.437, 19.08], ["Ru", -1.158, 6.743, 19.073], ["Ru", 1.143, 5.415, 19.071], ["Ru", 3.441, 4.094, 19.068], ["Ru", 5.738, 2.755, 19.066], ["Ru", 8.045, 1.429, 19.093], ["Ru", 1.143, 0.109, 19.094], ["Ru", 7.274, 0.102, 21.223], ["Ru", 4.979, 6.742, 21.227], ["Ru", -1.922, 5.413, 21.221], ["Ru", 0.375, 4.089, 21.225], ["Ru", 2.676, 2.764, 21.227], ["Ru", 4.973, 1.431, 21.221], ["Ru", 0.376, 6.743, 21.217], ["Ru", 2.678, 5.418, 21.221], ["Ru", 4.977, 4.088, 21.228], ["Ru", 7.272, 2.758, 21.227], ["Ru", 0.375, 1.432, 21.233], ["Ru", 2.678, 0.103, 21.225], ["Ru", 5.743, 0.102, 23.388], ["Ru", 3.443, 6.744, 23.387], ["Ru", 5.743, 5.416, 23.387], ["Ru", -1.158, 4.087, 23.391], ["Ru", 1.142, 2.76, 23.388], ["Ru", 3.444, 1.431, 23.388], ["Ru", -1.156, 6.742, 23.392], ["Ru", 1.143, 5.416, 23.389], ["Ru", 3.442, 4.089, 23.384], ["Ru", 5.742, 2.758, 23.384], ["Ru", 8.041, 1.431, 23.387], ["Ru", 1.143, 0.103, 23.387], ["Ru", 7.276, 0.103, 25.559], ["Ru", 4.978, 6.746, 25.554], ["Ru", -1.924, 5.415, 25.549], ["Ru", 0.372, 4.086, 25.55], ["Ru", 2.676, 2.76, 25.541], ["Ru", 4.978, 1.431, 25.551], ["Ru", 0.377, 6.74, 25.554], ["Ru", 2.676, 5.418, 25.55], ["Ru", 4.977, 4.091, 25.549], ["Ru", 7.273, 2.76, 25.554], ["Ru", 0.374, 1.43, 25.553], ["Ru", 2.679, 0.101, 25.55], ["Ru", 5.743, 0.101, 27.704], ["Ru", 3.445, 6.743, 27.704], ["Ru", 5.739, 5.422, 27.707], ["Ru", -1.163, 4.083, 27.71], ["Ru", 1.145, 2.757, 27.683], ["Ru", 3.445, 1.437, 27.681], ["Ru", -1.151, 6.743, 27.71], ["Ru", 1.144, 5.403, 27.697], ["Ru", 3.438, 4.087, 27.679], ["Ru", 5.731, 2.765, 27.694], ["Ru", 8.04, 1.433, 27.704], ["Ru", 1.152, 0.111, 27.7], ["Ru", 7.279, 0.102, 29.803], ["Ru", 4.981, 6.785, 29.792], ["Ru", -1.929, 5.421, 29.763], ["Ru", 0.352, 4.036, 29.784], ["Ru", 2.679, 2.756, 29.782], ["Ru", 4.994, 1.435, 29.793], ["Ru", 0.407, 6.715, 29.789], ["Ru", 2.666, 5.418, 29.793], ["Ru", 4.943, 4.13, 29.787], ["Ru", 7.238, 2.751, 29.791], ["Ru", 0.37, 1.422, 29.793], ["Ru", 2.728, 0.114, 29.785], ["Cu", -2.727, 7.748, 32.096], ["Cu", 1.33, 2.335, 32.02], ["Cu", 0.636, 4.912, 32.092], ["Cu", -0.239, 7.318, 32.114], ["Cu", 3.73, 1.703, 32.016], ["Cu", 3.094, 4.122, 32.01], ["Cu", 2.334, 6.651, 32.043], ["Cu", 6.295, 1.097, 32.04], ["Cu", 5.675, 3.443, 32.074], ["Cu", 4.831, 5.823, 32.094], ["Cu", 8.72, 0.416, 32.038], ["Cu", -1.012, 2.963, 32.093], ["Cu", -1.855, 5.354, 32.22], ["Cu", -1.547, 6.816, 34.183], ["Cu", 2.367, 1.272, 34.098], ["Cu", 1.659, 3.731, 34.096], ["Cu", 0.932, 6.233, 34.143], ["Cu", 4.85, 0.714, 34.121], ["Cu", 4.139, 3.126, 34.09], ["Cu", 3.385, 5.562, 34.112], ["Cu", 7.316, 0.061, 34.122], ["Cu", 6.66, 2.504, 34.134], ["Cu", 5.894, 4.929, 34.173], ["Cu", -4.039, 7.37, 34.141], ["Cu", -0.08, 1.863, 34.117], ["Cu", -0.781, 4.342, 34.179], ["Cu", -0.469, 5.781, 36.198], ["Cu", 3.43, 0.275, 36.184], ["Cu", 2.718, 2.711, 36.16], ["Cu", 1.994, 5.161, 36.173], ["Cu", 1.299, 7.63, 36.183], ["Cu", 5.199, 2.116, 36.173], ["Cu", 4.468, 4.55, 36.179], ["Cu", 3.764, 6.995, 36.182], ["Cu", 7.681, 1.482, 36.181], ["Cu", -2.232, 3.935, 36.195], ["Cu", -2.954, 6.385, 36.197], ["Cu", 0.955, 0.86, 36.175], ["Cu", 0.251, 3.309, 36.184]]}, "run_times": ["r²SCAN relaxation of a bulk crystal, in our DFT code, 2 runs (1 to 2 atoms): 5 to 7 s each on 8 vCPUs (AMD EPYC).", "r²SCAN relaxation of the bulk crystals on their common plane lattice, in our DFT code (1 atoms): 26 s on 8 vCPUs (AMD EPYC).", "search for the stack's forms with the learned potentials PET-MAD-XS and PET-MAD, 2 runs (214 atoms): 792 to 922 s each on 16 vCPUs (AMD EPYC).", "r²SCAN relaxation of the stack, in our DFT code, 7 runs (212 to 214 atoms): 45 to 68 s each on one H200.", "r²SCAN single point of a strained bulk crystal, in our DFT code (1 atoms): 22 s on 8 vCPUs (AMD EPYC).", "r²SCAN single point, in our DFT code, 3 runs (65 to 214 atoms): 34 to 144 s each on one H200.", "r²SCAN relaxation of one of the parted halves, in our DFT code (149 atoms): 25 s on one H200.", "PBEsol relaxation of a bulk crystal, in our DFT code (1 atoms): 5 s on 8 vCPUs (AMD EPYC).", "PBEsol single point, in our DFT code, 3 runs (65 to 214 atoms): 22 to 69 s each on one H200.", "RPBE relaxation of a bulk crystal, in our DFT code (1 atoms): 5 s on 8 vCPUs (AMD EPYC).", "RPBE single point, in our DFT code, 2 runs (65 to 149 atoms): 20 to 51 s each on one H200.", "r²SCAN relaxation of one of the parted halves, in our DFT code (65 atoms): 12 s on one H100.", "RPBE single point, in our DFT code (214 atoms): 80 s on one H100.", "r²SCAN transmission in our DFT code (344 atoms): 170 s on one H200.", "PBEsol transmission in our DFT code (344 atoms): 141 s on one H200.", "LAK transmission in our DFT code (344 atoms): 235 s on one H200."]}